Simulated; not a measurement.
{"formula": "Cs2PbCl6", "space_group": "Fm-3m", "property": "phonon spectrum", "method": {"name": "harmonic phonons by finite displacements in r²SCAN+rVV10", "program": "The DFT code for the forces and phonopy 4.13 for the interpolation, with our own scripts for the force constants and sums", "known_error": "In our tests of r²SCAN on insulators without moments, the highest optical frequency at Γ, without any longitudinal shift, was typically 1.3% from the measured one (91 crystals) and the entropy at 298 K 1.2% (62), with nine in ten within about 6 and 4%, but one soft polar mode was 30% too low."}, "notes": ["The force constants are from frozen waves at 6 distinct wavevectors, on a superlattice that is at least 20 Å across.", "The LO–TO splitting is from Born charges and ε∞ found by perturbation theory with r²SCAN.", "The optical frequencies at Γ are without the shift of the longitudinal modes.", "The sums over the modes are given whether or not the crystal survives to each temperature, and leave out anharmonicity and thermal expansion.", "An instability between the calculated wavevectors could be missed, as could a weak one to a uniform strain.", "The Debye temperature is that of a Debye spectrum with the same mean frequency, and can lie far from the usual one, which rests on the sound waves.", "The dispersion's lines are in the reciprocal axes of the conventional cell, and run from Γ up to the wave that doubles the primitive cell. A point with * is interpolated, which is least sure for the lowest branches, and can make a real mode imaginary. At ζ = 0 the longitudinal modes have their shift for that direction.", "The vibrations are calculated without spin–orbit coupling, which can shift them with such heavy atoms.", "The remaining notes are on the crystal's structure and ground state.", "The gap of a halide in r²SCAN+rVV10 is typically 25 to 35% too narrow, by our tests."], "values": {"has_imaginary_modes": false, "highest_frequency_cm-1": 284, "optical_frequencies_at_gamma_cm-1": [53, 53, 53, 62, 62, 62, 62, 62, 62, 108, 108, 108, 136, 136, 136, 148, 148, 148, 218, 218, 263, 263, 263, 273], "highest_longitudinal_frequency_at_gamma_cm-1": 280, "frequencies_at_zone_boundary_cm-1": {"L": [28, 28, 46, 46, 52, 59, 62, 62, 63, 71, 77, 77, 102, 113, 113, 132, 132, 145, 145, 149, 152, 230, 230, 258, 258, 270, 284], "X": [39, 39, 45, 45, 52, 55, 63, 63, 64, 66, 85, 85, 110, 110, 111, 135, 135, 141, 141, 145, 153, 218, 251, 265, 265, 268, 269]}, "dispersion_cm-1": {"(ζ, 0, 0)": {"ζ = 0": [0, 0, 0, 53, 53, 53, 62, 62, 62, 62, 62, 68, 108, 108, 108, 136, 136, 148, 148, 148, 154, 218, 218, 263, 263, 273, 280], "ζ = 1/2": [25, 25, 36, 50, 50, 52, 61, 61, 63, 68, 75, 75, 109, 109, 109, 135, 135, 145, 145, 150, 151, 218, 233, 264, 264, 270, 277], "ζ = 1": [39, 39, 45, 45, 52, 55, 63, 63, 64, 66, 85, 85, 110, 110, 111, 135, 135, 141, 141, 145, 153, 218, 251, 265, 265, 268, 269]}, "(ζ, ζ, 0)": {"ζ = 0": [0, 0, 0, 53, 53, 53, 62, 62, 62, 62, 62, 68, 108, 108, 108, 136, 136, 148, 148, 148, 154, 218, 218, 263, 263, 273, 280], "ζ = 1/2": [26, 35, 45, 47, 49, 56, 59, 62, 66, 73, 76, 77, 106, 110, 113, 131, 136, 143, 145, 149, 151, 228, 230, 258, 265, 270, 280], "ζ = 1": [39, 39, 45, 45, 52, 55, 63, 63, 64, 66, 85, 85, 110, 110, 111, 135, 135, 141, 141, 145, 153, 218, 251, 265, 265, 268, 269]}, "(ζ, ζ, ζ)": {"ζ = 0": [0, 0, 0, 53, 53, 53, 62, 62, 62, 62, 62, 68, 108, 108, 108, 136, 136, 148, 148, 148, 154, 218, 218, 263, 263, 273, 280], "ζ = 1/4*": [18, 18, 35, 50, 50, 53, 60, 60, 66, 68, 71, 71, 105, 110, 110, 134, 134, 147, 147, 148, 153, 223, 223, 261, 261, 271, 282], "ζ = 1/2": [28, 28, 46, 46, 52, 59, 62, 62, 63, 71, 77, 77, 102, 113, 113, 132, 132, 145, 145, 149, 152, 230, 230, 258, 258, 270, 284]}}, "density_of_states": {"bin_width_cm-1": 20, "percent_of_modes": [1, 7, 16, 19, 2, 11, 8, 14, 0, 0, 1, 6, 2, 12, 1]}, "mean_frequency_cm-1": 125, "mean_frequency_by_element_cm-1": {"Cs": 55, "Pb": 104, "Cl": 152}, "debye_temperature_of_the_mean_frequency_K": 240, "widest_gap_cm-1": 64, "branch_groups": [{"branches": 12, "range_cm-1": [0, 85], "kinetic_energy_percent": {"Cs": 49, "Cl": 35, "Pb": 16}}, {"branches": 3, "range_cm-1": [102, 113], "kinetic_energy_percent": {"Cl": 98}}, {"branches": 6, "range_cm-1": [131, 154], "kinetic_energy_percent": {"Cl": 90}}, {"branches": 2, "range_cm-1": [218, 251], "kinetic_energy_percent": {"Cl": 99}}, {"branches": 4, "range_cm-1": [258, 284], "kinetic_energy_percent": {"Cl": 86, "Pb": 14}}], "zero_point_energy_meV_per_atom": 23.3, "vibrational_free_energy_meV_per_atom": {"50 K": 22, "100 K": 14, "200 K": -14, "298 K": -53, "600 K": -219, "1000 K": -497}, "vibrational_entropy_J_per_K_mol_atoms": {"50 K": 8.6, "100 K": 19.3, "200 K": 33.9, "298 K": 43.3, "600 K": 60.3, "1000 K": 73.0}, "isochoric_heat_capacity_J_per_K_mol_atoms": {"50 K": 12.0, "100 K": 18.7, "200 K": 22.9, "298 K": 23.9, "600 K": 24.7, "1000 K": 24.8}, "isochoric_specific_heat_at_298_K_J_per_g_K": 0.314, "mean_on_site_force_constant_N_per_m": {"Cs": 26, "Pb": 222, "Cl": 60}, "rms_displacement_along_one_axis_at_298_K_Å": {"Cs": 0.163, "Pb": 0.133, "Cl": 0.164}, "rms_displacement_along_one_axis_at_0_K_Å": {"Cs": 0.051, "Pb": 0.038, "Cl": 0.065}}, "structure": {"cell": {"a": 10.363}, "sites": [["Cs", "8c", 0.25, 0.25, 0.25], ["Pb", "4a", 0, 0, 0], ["Cl", "24e", 0.2454, 0, 0]], "relaxed_in": "r²SCAN+rVV10", "starting_structure": "a measured one from the Crystallography Open Database"}, "ground_state": {"method": "r²SCAN+rVV10", "program": "dft", "energy_above_hull_meV_per_atom": 0, "magnetic_order": "none"}, "notes_on_the_results": {"notes": ["The zone's boundary is listed only where a wave doubles the cell. The softest mode there has 38% of its kinetic energy on Pb, 34% on Cs and 28% on Cl, and moves the atoms mostly across the wavevector. Pb moves furthest."]}, "run_times": {"this_property": ["r²SCAN+rVV10 single point (9 atoms, 128 k-points): 9 s on 4 vCPUs (AMD EPYC).", "r²SCAN+rVV10 single point, 22 runs: from 8 s (9 atoms, 128 k-points) to 38 s (36 atoms, 32 k-points) on 16 vCPUs (AMD EPYC), summing to 8.2 min.", "r²SCAN DFPT permittivity and Born charges with their ground state (9 atoms, 4×4×4 k-mesh, further k-points of its own for the field's response): 21 s on 4 vCPUs (AMD EPYC).", "phonopy, phonon spectrum and thermal properties from given force constants (9 atoms): 3 s on 4 vCPUs (AMD EPYC).", "phonopy, phonon density of states from given force constants (9 atoms): 3 s on 4 vCPUs (AMD EPYC).", "phonopy, phonon dispersion from given force constants (9 atoms): 2 s on 4 vCPUs (AMD EPYC).", "Together these used 2.2 vCPU-hours."]}}